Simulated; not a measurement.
{"formula": "Ba5Mn5O14", "space_group": "Ama2", "property": "band gap", "method": {"name": "HSE06, without phonons or spin–orbit coupling", "program": "dft", "known_error": "In our tests on 44 magnetic insulators of 3d metals, HSE06 missed the measured gap, mostly an edge of absorption, by 0.7 eV on average, and was usually too wide."}, "notes": ["Whether the gap is direct is judged in the zone of the magnetic cell, which is twice as large as the crystal's primitive cell and folds its bands.", "Excitations within a partly filled d shell can absorb light far below this gap.", "The remaining notes are on the crystal's structure and ground state.", "r²SCAN+U can choose the wrong magnetic order, or give one to a crystal that really has none."], "values": {"band_gap_eV": 2.88, "gap_type": "indirect, but nearly direct", "least_direct_gap_eV": 2.91, "sizes_of_the_largest_moments_within_atomic_spheres_μB": {"Mn": 3.18}}, "structure": {"cell": {"a": 23.486, "b": 9.828, "c": 5.724}, "sites": [["Ba", "4b", 0.25, 0.005, 0], ["Ba", "8c", 0.0461, 0.1674, 0.496], ["Ba", "8c", 0.1406, 0.3383, 0.0056], ["Mn", "4a", 0, 0, 0.99], ["Mn", "8c", 0.1066, 0.502, 0.4994], ["Mn", "8c", 0.1926, 0.1691, 0.4951], ["O", "4b", 0.25, 0.0331, 0.5225], ["O", "4b", 0.25, 0.2518, 0.307], ["O", "8c", 0.0519, 0.4258, 0.2702], ["O", "8c", 0.0516, 0.4267, 0.7128], ["O", "8c", 0.0516, 0.1481, 0.9932], ["O", "8c", 0.1477, 0.0826, 0.2387], ["O", "8c", 0.1513, 0.3389, 0.5092], ["O", "8c", 0.1518, 0.0913, 0.7598]], "relaxed_in": "r²SCAN+U (U = 1.7 eV on Mn)", "starting_structure": "a calculated one from the Materials Project"}, "ground_state": {"method": "r²SCAN+U", "program": "dft", "energy_above_hull_meV_per_atom": 0, "band_gap_eV": 1.82, "magnetic_order": "antiferromagnetic"}, "run_times": {"this_property": ["HSE06 single point with band energies (96 atoms, 6 k-points, bands at 1 k-point, spin-polarised): 9.9 min on 32 vCPUs (Intel Xeon)."]}}